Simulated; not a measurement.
{"formula": "InB5O8(OH)2", "space_group": "C2", "property": "dielectric response", "method": {"name": "r²SCAN perturbation theory, at 0 K", "program": "dft"}, "notes": ["Any group that turns in the real crystal, and would add to the static permittivity, is held here in one orientation.", "The indices and the reflectance, at normal incidence, hold well below the gap and above the vibrations, and the polarisability is by Clausius and Mossotti's relation. A single permittivity is a mean over directions, and the single index and the reflectance follow from the mean electronic permittivity. The principal indices are listed lowest first, and the birefringence is their spread.", "Tensors have x along a and y in the plane of a and b, and a Born tensor is that of the atom at its site's listed position, with a row for each direction of the field. An element's sites are numbered in the structure's order.", "The listed frequencies are harmonic, at Γ and transverse, with each degenerate set given once. Stability away from Γ wasn't calculated.", "The static permittivity is for a cell that keeps its shape, so it leaves out any part from a piezoelectric strain.", "The remaining notes are on the crystal's structure and ground state.", "The gap in r²SCAN is typically 20 to 30% too narrow, by our tests."], "caution": "Some of these results are doubtful; see the notes after them.", "values": {"static_permittivity": 8.0, "electronic_permittivity": 2.97, "ionic_permittivity": 5.02, "refractive_index": 1.72, "principal_refractive_indices": [1.703, 1.713, 1.756], "birefringence": 0.053, "reflectance_below_the_gap": 0.071, "electronic_polarisability_Å3_per_formula_unit": 13.6, "static_permittivity_tensor": [[7.09, 0, 0.5], [0, 10.5, 0], [0.5, 0, 6.37]], "electronic_permittivity_tensor": [[2.9, 0, -0.01], [0, 3.08, 0], [-0.01, 0, 2.93]], "born_charges_e": [{"site": "In", "mean": 3.41, "tensor": [[3.5, 0, 0.03], [0, 3.49, 0], [-0.01, 0, 3.25]]}, {"site": "H", "mean": 0.96, "tensor": [[0.45, -0.52, -0.03], [-0.37, 2.09, 0.01], [-0.01, -0.03, 0.33]]}, {"site": "B1", "mean": 2.68, "tensor": [[2.38, 0, -0.06], [0, 2.32, 0], [-0.06, 0, 3.35]]}, {"site": "B2", "mean": 2.5, "tensor": [[2.45, -0.08, -0.13], [0.07, 2.6, -0.06], [-0.12, -0.15, 2.43]]}, {"site": "B3", "mean": 2.48, "tensor": [[2.57, 0.08, 0.15], [-0.1, 2.51, 0.09], [0.17, 0.06, 2.35]]}, {"site": "O1", "mean": -1.83, "tensor": [[-1.24, 0.48, 0.36], [0.47, -1.98, -0.06], [0.5, -0.22, -2.28]]}, {"site": "O2", "mean": -1.8, "tensor": [[-1.57, 0.08, 0.39], [0.03, -2.43, -0.04], [0.34, 0.01, -1.39]]}, {"site": "O3", "mean": -1.82, "tensor": [[-2.33, 0.45, -0.17], [0.44, -1.83, -0.32], [-0.18, -0.34, -1.29]]}, {"site": "O4", "mean": -1.78, "tensor": [[-2.09, -0.34, -0.2], [-0.39, -1.86, 0.38], [-0.2, 0.26, -1.39]]}, {"site": "O5", "mean": -1.75, "tensor": [[-1.17, -0.54, -0.35], [-0.53, -2.02, -0.12], [-0.47, -0.28, -2.06]]}], "infrared_active_frequencies_cm-1": [167, 169, 182, 193, 209, 250, 264, 266, 311, 330, 379, 401, 445, 483, 487, 508, 512, 537, 593, 597, 630, 692, 701, 746, 753, 766, 778, 806, 829, 864, 866, 878, 879, 908, 918, 926, 941, 942, 980, 985, 1010, 1043, 1052, 1056, 1110, 1141, 1233, 1475, 1478, 2077, 2085], "permittivity_that_each_adds": [0.54, 0.11, 0.38, 0.0, 0.06, 0.4, 0.11, 0.13, 0.03, 0.0, 0.04, 0.31, 0.0, 0.01, 0.02, 0.01, 0.0, 0.01, 0.02, 0.06, 0.09, 0.18, 0.1, 0.0, 0.01, 0.05, 0.15, 0.04, 0.07, 0.51, 0.03, 0.26, 0.01, 0.02, 0.03, 0.16, 0.15, 0.0, 0.1, 0.0, 0.19, 0.03, 0.18, 0.11, 0.04, 0.01, 0.0, 0.03, 0.08, 0.01, 0.12], "other_optical_frequencies_cm-1": [], "highest_polar_longitudinal_frequency_cm-1": 2245}, "structure": {"cell": {"a": 4.377, "b": 7.856, "c": 8.594, "beta": 104}, "sites": [["In", "2a", 0, 0.0009, 0], ["H", "4c", 0.2197, 0.4819, 0.4248], ["B", "2b", 0, 0.7451, 0.5], ["B", "4c", 0.0966, 0.6725, 0.2246], ["B", "4c", 0.1129, 0.343, 0.22], ["O", "4c", 0.1403, 0.646, 0.3953], ["O", "4c", 0.1831, 0.5116, 0.1558], ["O", "4c", 0.2289, 0.3207, 0.819], ["O", "4c", 0.2395, 0.7075, 0.8501], ["O", "4c", 0.2466, 0.8525, 0.6037]], "relaxed_in": "r²SCAN", "starting_structure": "a calculated one from the Materials Cloud three-dimensional crystals database, as copied in the data set Massive Atomic Diversity"}, "ground_state": {"method": "r²SCAN", "program": "dft", "energy_above_hull_meV_per_atom": 0, "magnetic_order": "none"}, "notes_on_the_results": {"notes": ["Of the 5.02 that the ions add to the mean permittivity, 0.54 comes from the vibration at 167 cm⁻¹ (kinetic energy 64% In and 28% O) and 0.51 from that at 864 cm⁻¹ (50% B and 49% O). The polar vibrations' mean frequency, weighted by what each adds and taken over inverse squares, is 309 cm⁻¹.", "The lowest optical vibration's kinetic energy is 64% In and 28% O, and the highest one's 91% H.", "A proton lies in a short hydrogen bond, which harmonic vibrations describe poorly."], "on_the_method": {"known_error": "In our tests against measurements, in r²SCAN, electronic permittivities of main-group and closed-shell compounds were typically 4% too high (65 crystals), and static ones under 20 were 4% off (85, mostly measured at room temperature), but no tested crystal was molecular or hydrogen-bonded."}}, "run_times": {"this_property": ["r²SCAN DFPT Γ-point phonons, permittivity and Born charges with their ground state (18 atoms, 75 k-points, further k-points of its own for the field's response): 39 s on 16 vCPUs (AMD EPYC)."]}}